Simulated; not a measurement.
{"formula": "La3AcO4Cl4", "space_group": "Pmm2", "property": "Bader charges", "method": {"name": "r²SCAN, with Bader's analysis of the density", "program": "our DFT code", "known_error": "In our tests on over 100 crystals, our DFT code's and VASP's mean charges of an element differed by 0.01 e in the median, and by about 0.3 e at most, in perchlorates, where our DFT code's match a calculation with all the electrons."}, "notes": ["A Bader charge is not an oxidation state: in a salt it's usually smaller, and in an alloy it also counts how the atoms share the space.", "Our own script averages the atoms' charges, and gives any maximum of the density on a bond between two like atoms of a non-metal or metalloid to those atoms.", "The values leave out spin–orbit coupling.", "The remaining notes are on the crystal's structure and ground state.", "The gap in r²SCAN is typically 20 to 30% too narrow, by our tests."], "values": {"mean_charges_e": {"La": 2.13, "Ac": 2.26, "O": -1.36, "Cl": -0.8}, "mean_basin_volumes_Å3": {"La": 19.3, "Ac": 21.6, "O": 13.1, "Cl": 27.4}}, "structure": {"cell": {"a": 4.156, "b": 8.301, "c": 7.007}, "sites": [["La", "1a", 0, 0, 0], ["La", "2h", 0.5, 0.2485, 0.3427], ["Ac", "1b", 0, 0.5, 0.9859], ["O", "1c", 0.5, 0, 0.1703], ["O", "1d", 0.5, 0.5, 0.1745], ["O", "2g", 0, 0.2453, 0.1723], ["Cl", "1a", 0, 0, 0.5389], ["Cl", "1b", 0, 0.5, 0.5326], ["Cl", "2h", 0.5, 0.2464, 0.7997]], "relaxed_in": "r²SCAN", "starting_structure": "a calculated one, made by putting other elements into a structure from the Materials Project or the Crystallography Open Database and relaxing it with the learned potential PET-OMat"}, "ground_state": {"method": "r²SCAN", "program": "our DFT code", "energy_above_hull_meV_per_atom": 3, "magnetic_order": "none"}, "run_times": {"this_property": ["Our DFT code, r²SCAN single point with Bader charges (12 atoms, 168 k-points): 76 s on 4 vCPUs (Intel Xeon)."]}}